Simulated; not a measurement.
{"formula": "Ti3BiN", "space_group": "Cmcm", "property": "relaxed structure and formation energy", "method": {"name": "r²SCAN", "program": "our DFT code", "known_error": "On compounds other than oxides and halides in our tests, it missed measured formation enthalpies by 0.06 eV per atom and volumes by 1.6% on average. Its competing phases and elements may have used any of our builds. Put on one zero, their energies agreed within 0.13 meV per atom in nine of ten, but about one magnetic run in fifty ended in another state."}, "notes": ["The values with spin–orbit coupling rest on a further run, with no atom moved. All the others leave it out. In our tests on six compounds, our DFT code and VASP differed by 0.01 eV per atom on average in the coupling's effect on the formation energy.", "The hull is built from a list of measured and predicted phases of these elements, in the same method. Most of those were relaxed by a learned potential and then loosely by DFT, which in a few left the potential's cell as it was.", "In our tests the cohesive energies of 22 transition metals missed by 0.4 eV per atom on average, and a compound carries its elements' errors in proportion.", "Without spin–orbit coupling, which lowers free atoms of Tl, Pb, Bi and Po, the cohesive energy is too high.", "The states at the Fermi level are averaged over about 0.1 eV.", "A label such as Ti1 counts that element's sites, in the structure's order.", "The formation energy is relative to ω-Ti (lower in r²SCAN than its usual form), rhombohedral Bi and N₂ molecules.", "Our list of phases has no other structure of this formula, so none was compared."], "values": {"formation_energy_eV_per_atom": -0.921, "energy_above_hull_meV_per_atom": 51, "cohesive_energy_eV_per_atom": 5.15, "band_gap_eV": 0.0, "states_at_fermi_level_per_eV_per_atom": 0.72, "unenhanced_sommerfeld_coefficient_mJ_per_K2_per_mol_of_atoms": 1.7, "density_g_per_cm3": 7.6, "volume_Å3_per_atom": 16.01, "magnetic_order": "none", "formation_energy_with_spin_orbit_eV_per_atom": -0.903, "band_gap_with_spin_orbit_eV": 0.0, "states_at_fermi_level_with_spin_orbit_per_eV_per_atom": 0.72, "dimensions_of_bonding": 3, "is_polar": false, "nearest_neighbours_Å": {"Ti–N": 2.05, "Ti–Bi": 2.92}, "neighbours": {"Ti1": "2 N at 2.05 Å (149° apart), 10 Ti (4 at 2.84, 4 at 3.04 and 2 at 3.22 Å) and 2 Bi at 2.92 Å", "Ti2": "2 N at 2.10 Å (100° apart), 8 Ti at 2.71 to 3.22 Å and 3 Bi (2 at 2.99 and 1 at 3.01 Å)", "Bi": "8 Ti (2 at 2.92, 4 at 2.99 and 2 at 3.01 Å) and 2 Bi at 3.22 Å", "N": "6 Ti (2 at 2.05 and 4 at 2.10 Å) [NTi₆ octahedron, angles 80 to 100°]"}, "lowest_mixture_of_other_formulas": [{"formula": "Ti5Bi4", "space_group": "I4/m", "share_of_atoms": 0.45, "formation_energy_eV_per_atom": -0.259, "structure_is_from": "Alexandria"}, {"formula": "Ti2N", "space_group": "P4_2/mnm", "share_of_atoms": 0.412, "formation_energy_eV_per_atom": -1.458, "structure_is_from": "the Materials Project"}, {"formula": "Ti6N5", "space_group": "C2/m", "share_of_atoms": 0.138, "formation_energy_eV_per_atom": -1.854, "structure_is_from": "Alexandria"}], "energy_above_that_mixture_meV_per_atom": 51}, "structure": {"cell": {"a": 3.218, "b": 12.563, "c": 7.921}, "sites": [["Ti", "4c", 0, 0.0434, 0.25], ["Ti", "8f", 0, 0.3994, 0.0621], ["Bi", "4c", 0, 0.7374, 0.25], ["N", "4a", 0, 0, 0]], "relaxed_in": "r²SCAN", "before_relaxation": {"source": "a calculated one from the Open Quantum Materials Database", "space_group": "Cmcm", "cell": {"a": 3.255, "b": 11.986, "c": 8.165}, "sites": [["Ti", "4c", 0, 0.0352, 0.25], ["Ti", "8f", 0, 0.3939, 0.0489], ["Bi", "4c", 0, 0.7406, 0.25], ["N", "4a", 0, 0, 0]]}}, "notes_on_the_results": {"notes": ["DFT reaches this structure both by itself and after a learned potential has taken the relaxation's first steps. No distortion of lower symmetry was looked for, except any that an order of spins or orbitals brings, so the crystal may be unstable against one.", "No lower state came from starting with parallel or opposed spins."]}, "run_times": {"relaxation_and_ground_state": ["The learned potential PET-MAD, first guess at the structure, which DFT may not use (10 atoms): 10 s on 4 vCPUs (AMD EPYC).", "Our DFT code, r²SCAN single point, 11 runs (10 atoms): from 11 s (240 k-points, light settings) to 43 s (270 k-points, spin-polarised, light settings) on 4 vCPUs (AMD EPYC), summing to 4.2 min.", "Our DFT code, r²SCAN single point, 3 runs (spin-polarised, light settings): from 13 s to 25 s (both of those: 20 atoms, 120 k-points) on 16 vCPUs (AMD EPYC), summing to 52 s.", "Our DFT code, r²SCAN relaxation, 2 runs (10 atoms): 13 s (270 k-points, 7 steps) and 15 s (600 k-points, 4 steps) on 16 vCPUs (AMD EPYC).", "Our DFT code, r²SCAN relaxation (10 atoms, 120 k-points, 8 steps): 25 s on 4 vCPUs (AMD EPYC).", "Our DFT code, r²SCAN single point with band energies (10 atoms, 288 k-points, bands at 286 k-points): 12 s on 16 vCPUs (AMD EPYC).", "Our DFT code, r²SCAN single point with density of states (10 atoms, 108 k-points, 864-point k-mesh for the density of states): 9 s on 16 vCPUs (AMD EPYC).", "Our DFT code, r²SCAN+SOC single point with density of states (10 atoms, 108 k-points, 864-point k-mesh for the density of states): 24 s on 16 vCPUs (AMD EPYC).", "Together these used 52 vCPU-minutes."]}}